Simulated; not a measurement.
{"formula": "SrCa3Sn4O12", "space_group": "Pm", "property": "electric field gradients and quadrupole couplings", "method": {"name": "r²SCAN", "program": "dft", "known_error": "In our tests on 74 crystals, 83 quadrupole couplings of various elements lay typically 10% from the measured ones, and within 25% four times in five, though small ones can be far off."}, "notes": ["The gradients are for atoms at rest. Vzz is the tensor's principal value of largest size. A coupling is the size of eQVzz/h, for the isotope's tabulated quadrupole moment Q (Stone, IAEA, INDC(NDS)-0833, 2021). A site's number counts its element's sites in the structure's order.", "Spin–orbit coupling is left out, which can move the gradients at and beside Sn. In our tests it moved some heavy elements' by next to nothing, and Bi's in Bi₂Se₃ by over half.", "The remaining notes are on the crystal's structure and ground state.", "The gap in r²SCAN is typically 20 to 30% too narrow, by our tests."], "caution": "Some of these results are doubtful; see the notes after them.", "structure": {"cell": {"a": 5.567, "b": 7.949, "c": 5.7, "beta": 90.04}, "sites": [["Sr", "1a", -0.0007, 0, 0.0026], ["Ca", "1a", 0.474, 0, 0.4919], ["Ca", "1b", 0.5001, 0.5, 0.5897], ["Ca", "1b", 0.9777, 0.5, 0.0977], ["Sn", "2c", 0.4888, 0.2528, 0.0423], ["Sn", "2c", 0.9898, 0.252, 0.5448], ["O", "1a", 0.5668, 0, 0.0809], ["O", "1a", 0.8897, 0, 0.561], ["O", "1b", 0.0889, 0.5, 0.5109], ["O", "1b", 0.3877, 0.5, 1.0008], ["O", "2c", 0.1962, 0.2086, 0.2527], ["O", "2c", 0.2927, 0.1997, 0.7427], ["O", "2c", 0.6938, 0.305, 0.3367], ["O", "2c", 0.7903, 0.3024, 0.8414]], "relaxed_in": "r²SCAN", "starting_structure": "a calculated one from the Materials Project"}, "values": {"sites": {"Sr": {"Vzz_1e21_V_per_m2": -5.07, "asymmetry": 0.44, "isotope": "87Sr", "quadrupole_coupling_size_MHz": 37.4, "highest_NQR_line_MHz": 6.13}, "Ca1": {"Vzz_1e21_V_per_m2": -2.89, "asymmetry": 0.03, "isotope": "43Ca", "quadrupole_coupling_size_MHz": 2.85, "highest_NQR_line_MHz": 0.611}, "Ca2": {"Vzz_1e21_V_per_m2": -2.93, "asymmetry": 0.02, "isotope": "43Ca", "quadrupole_coupling_size_MHz": 2.89, "highest_NQR_line_MHz": 0.619}, "Ca3": {"Vzz_1e21_V_per_m2": -2.1, "asymmetry": 0.24, "isotope": "43Ca", "quadrupole_coupling_size_MHz": 2.07, "highest_NQR_line_MHz": 0.44}, "Sn1": {"Vzz_1e21_V_per_m2": -1.73, "asymmetry": 0.56}, "Sn2": {"Vzz_1e21_V_per_m2": 1.44, "asymmetry": 0.89}, "O1": {"Vzz_1e21_V_per_m2": 9.78, "asymmetry": 0.09, "Vzz_axis": "along b", "isotope": "17O", "quadrupole_coupling_size_MHz": 6.05, "highest_NQR_line_MHz": 1.81}, "O2": {"Vzz_1e21_V_per_m2": 9.2, "asymmetry": 0.24, "Vzz_axis": "along b", "isotope": "17O", "quadrupole_coupling_size_MHz": 5.69, "highest_NQR_line_MHz": 1.69}, "O3": {"Vzz_1e21_V_per_m2": 8.54, "asymmetry": 0.23, "Vzz_axis": "along b", "isotope": "17O", "quadrupole_coupling_size_MHz": 5.29, "highest_NQR_line_MHz": 1.57}, "O4": {"Vzz_1e21_V_per_m2": 8.64, "asymmetry": 0.24, "Vzz_axis": "along b", "isotope": "17O", "quadrupole_coupling_size_MHz": 5.35, "highest_NQR_line_MHz": 1.59}, "O5": {"Vzz_1e21_V_per_m2": 9.37, "asymmetry": 0.17, "Vzz_axis": "at 12° to its shortest bond (to Sn)", "isotope": "17O", "quadrupole_coupling_size_MHz": 5.8, "highest_NQR_line_MHz": 1.73}, "O6": {"Vzz_1e21_V_per_m2": 8.9, "asymmetry": 0.13, "Vzz_axis": "at 16° to its shortest bond (to Sn)", "isotope": "17O", "quadrupole_coupling_size_MHz": 5.51, "highest_NQR_line_MHz": 1.65}, "O7": {"Vzz_1e21_V_per_m2": 8.93, "asymmetry": 0.07, "Vzz_axis": "at 15° to its shortest bond (to Sn)", "isotope": "17O", "quadrupole_coupling_size_MHz": 5.53, "highest_NQR_line_MHz": 1.66}, "O8": {"Vzz_1e21_V_per_m2": 8.99, "asymmetry": 0.08, "Vzz_axis": "at 16° to its shortest bond (to Sn)", "isotope": "17O", "quadrupole_coupling_size_MHz": 5.56, "highest_NQR_line_MHz": 1.67}}}, "ground_state": {"method": "r²SCAN", "program": "dft", "energy_above_hull_meV_per_atom": 8, "magnetic_order": "none"}, "notes_on_the_results": {"notes": ["By Löwdin's projections, O1's p orbital along the axis of Vzz holds 1.53 electrons, and the two across it 1.78 each on average; O2's p orbital along the axis of Vzz holds 1.54 electrons, and the two across it 1.77 each on average; O5's p orbital along the axis of Vzz holds 1.54 electrons, and the two across it 1.78 each on average. These counts move charge from anions to cations, so they compare only between sites with like neighbours, and to about 0.03 electron. In our tests such counts followed large changes of a gradient, but not always those of about 10%.", "Where the asymmetry is near 1, Vzz's sign and axis say little."]}, "run_times": {"this_property": ["r²SCAN single point with electric field gradients (20 atoms, 150 k-points): 13 s on 16 vCPUs (AMD EPYC).", "r²SCAN single point (20 atoms, 150 k-points): 20 s on 16 vCPUs (AMD EPYC).", "Together these used 8.8 vCPU-minutes."]}}